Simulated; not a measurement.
{"material": "TiRuP", "space_group": "P-62m (189)", "method": "Plane-wave PAW DFT in our DFT code, on a perfect, fully ordered crystal, which may really be disordered, or stable only at another pressure or temperature. The main method, r²SCAN, relaxed it at 0 K within its space group, and searched its primitive cell for a lower electronic or magnetic state. Its Fermi surface is in r²SCAN, PBEsol, LAK (the meta-GGA of Lebeda, Aschebrock and Kümmel), HSE06 and r²SCAN with spin–orbit coupling, all from that structure and any moments, with no further search. Spin–orbit coupling is left out unless it's named. The interpolated bands were cut into sheets at a row of energies, for a thermal mean at 295 K, and Chambers's formula was summed over the electrons' semiclassical orbits on them, without magnetic breakdown. Except in any section on phonons, the scattering isn't calculated. Every state is assumed to have either the same mean free path λ or the same relaxation time, whose size then cancels from the weak-field Hall coefficient. In r²SCAN with spin–orbit coupling the sheets are the program's coarser ones, since the run with the usual ones failed. The Hall tensors for assumed scattering in r²SCAN with spin–orbit coupling, at 295 K, and any bands' parts of them, come instead from further runs, in which our own code summed the weak-field limit of Chambers's formula over the sheets' triangles, with no orbits. Those sheets were cut at the usual accuracy, though in r²SCAN with spin–orbit coupling without the program's optional refinement.", "definitions": "The Hall tensor R is that of E = (R B) × J, and is negative for electrons. Its mean is a third of its trace. The Hall density is 1/|eR|, from that mean, and counts the carriers only for a single round pocket. ρλ is the resistivity times an equal path, and its mean is that of the mean conductivity. The Hall mobility is the size of the mean R over the mean resistivity, so in an anisotropic metal it mixes directions. It's left out where the anisotropy is extreme, or puts it above the mobility for every choice of axes. The ballistic conductance is per area of the named plane. x lies along a, y in the plane of a and b, and z at right angles to both.", "tests": "Our tests, as shares of a Hall tensor's largest component (or of 0.5e-10 m³/C, if that is more), for assumed scattering: in the main method, finer meshes and sheets moved about 4,000 metals' tensors at 0 K by a median 0.3%, about one in 100 by over 10%, and the worst by 56%. Our own sum over the triangles stands in for the orbits where the usual sheets failed, where ρλ differs over tenfold between directions, or where the tensors at 0 and 295 K lie very far apart. In PBEsol, VASP with BoltzTraP2 repeated 131 cells of up to 8 atoms within a median 2.5% for equal paths and 5% for equal times, though a tenth were over about 20% off, and the worst 73%. The finer settings moved the mean transverse magnetoresistance at 100 T nm by a median 0.3% of itself and up to 20%, where it's over 0.001%. HSE06's k-mesh is twice as coarse as the others', and neither it nor the phonons' meshes were tested.", "lab_check": "Our Hall coefficients missed their lab check, which was fixed beforehand for equal paths. In 15 nonmagnetic compounds at room temperature, two of them silicides and none an aluminide, the main method's differed from the measured ones by a median 59%, with one sign wrong, and 5 of 14 elements' signs were wrong too. For equal times the compounds' differed by 57%, with no sign wrong. With the phonons' own scattering they differed by 39%, with no sign wrong, in the 14 that gave a value. Most of the measurements are of films or were read off figures, and three doubtful ones were left out. Other studies of three of our worst misses, which we looked for only afterwards, differ from those used by up to tenfold and lie nearer to ours, so these figures may overstate our errors up to twofold.", "series": ["Crystals in P-62m with 1+2 P, 3 Ru and 3 X in the primitive cell: Hall coefficients"], "doubts": ["Some of these results are doubtful; see the notes after them."], "with_the_phonons'_scattering": "Its phonons weren't calculated, so its stability is unchecked too.", "Hall_coefficient_at_295_K_for_assumed_scattering_1e-10_m3_C": {"r²SCAN": {"equal_mean_free_paths": {"field along a": 0.149, "field along c": 11.6, "mean": 3.96}, "equal_relaxation_times": {"field along a": -0.807, "field along c": 12.6, "mean": 3.66}}, "PBEsol": {"equal_mean_free_paths": {"field along a": 0.22, "field along c": 13.0, "mean": 4.49}, "equal_relaxation_times": {"field along a": -0.885, "field along c": 13.4, "mean": 3.89}}, "LAK": {"equal_mean_free_paths": {"field along a": 0.415, "field along c": 10.7, "mean": 3.83}, "equal_relaxation_times": {"field along a": -0.217, "field along c": 12.2, "mean": 3.93}}, "HSE06": {"equal_mean_free_paths": {"field along a": 4.06, "field along c": 8.47, "mean": 5.53}, "equal_relaxation_times": {"field along a": 2.76, "field along c": 12.5, "mean": 6.0}}, "r²SCAN with spin–orbit coupling": {"equal_mean_free_paths": {"field along a": -0.188, "field along c": 12.6, "mean": 4.09}, "equal_relaxation_times": {"field along a": -1.15, "field along c": 13.8, "mean": 3.82}}}, "its_mean_for_equal_paths": {"sign": "All 5 methods with a value have it positive, though they share that assumption.", "range_across_methods_1e-10_m3_C": 1.7, "as_percent_of_their_mean_size": 39.0}, "from_that_mean": {"r²SCAN": {"sign": "as of holes", "Hall_density_1e22_per_cm3": 1.58, "Hall_density_per_atom": 0.215, "Hall_mobility_for_each_nm_of_path_cm2_V_s": 2.67}, "PBEsol": {"sign": "as of holes", "Hall_density_1e22_per_cm3": 1.39, "Hall_density_per_atom": 0.19, "Hall_mobility_for_each_nm_of_path_cm2_V_s": 3.12}, "LAK": {"sign": "as of holes", "Hall_density_1e22_per_cm3": 1.63, "Hall_density_per_atom": 0.223, "Hall_mobility_for_each_nm_of_path_cm2_V_s": 2.49}, "HSE06": {"sign": "as of holes", "Hall_density_1e22_per_cm3": 1.13, "Hall_density_per_atom": 0.154, "Hall_mobility_for_each_nm_of_path_cm2_V_s": 2.71}, "r²SCAN with spin–orbit coupling": {"sign": "as of holes", "Hall_density_1e22_per_cm3": 1.53, "Hall_density_per_atom": 0.208, "Hall_mobility_for_each_nm_of_path_cm2_V_s": 2.66}}, "by_band_in_r²SCAN_for_equal_paths": {"about": "The bands near the Fermi level, upwards in energy, but for those with next to no part. Two that a screw axis sticks together on a face of the zone count as one.", "bands": [{"percent_of_the_conductivity": 1.1, "part_of_the_mean_Hall_coefficient_1e-10_m3_C": 0.522}, {"percent_of_the_conductivity": 38.4, "part_of_the_mean_Hall_coefficient_1e-10_m3_C": 4.06}, {"percent_of_the_conductivity": 53.4, "part_of_the_mean_Hall_coefficient_1e-10_m3_C": 0.668}, {"percent_of_the_conductivity": 7.1, "part_of_the_mean_Hall_coefficient_1e-10_m3_C": -1.29}]}, "magnetoresistance": {"about": "The rise of the resistivity in a field, in % and to no finer than 0.001, for equal paths. It depends only on the field times the path. A mean is over fields and currents along x, y and z. These values have no lab check.", "transverse_mean": {"r²SCAN": {"100 T nm": 2.4, "1000 T nm": 56.0}, "PBEsol": {"100 T nm": 2.5, "1000 T nm": 61.0}, "LAK": {"100 T nm": 2.2, "1000 T nm": 52.0}, "HSE06": {"100 T nm": 0.59, "1000 T nm": 18.0}, "r²SCAN with spin–orbit coupling": {"100 T nm": 2.3, "1000 T nm": 54.0}}, "longitudinal_mean": {"r²SCAN": {"100 T nm": 1.1, "1000 T nm": 25.0}, "PBEsol": {"100 T nm": 1.2, "1000 T nm": 26.0}, "LAK": {"100 T nm": 1.0, "1000 T nm": 23.0}, "HSE06": {"100 T nm": 0.22, "1000 T nm": 6.3}, "r²SCAN with spin–orbit coupling": {"100 T nm": 0.99, "1000 T nm": 23.0}}, "in_r²SCAN_at_100_T_nm": {"field along x": {"current along x": 1.5, "current along y": 3.4, "current along z": 0.97}, "field along y": {"current along x": 3.4, "current along y": 1.5, "current along z": 0.97}, "field along z": {"current along x": 2.7, "current along y": 2.7, "current along z": 0.17}}}, "Fermi_surface": {"r²SCAN": {"rho_lambda_1e-16_ohm_m2": {"along a": 27.2, "along c": 7.76, "mean": 14.8}, "mean_speed_1e5_m_s": 2.16, "ballistic_conductance_1e15_S_m2": {"(0001)": 0.749, "(10-10)": 0.327, "(11-20)": 0.326, "(10-11)": 0.659}}, "PBEsol": {"rho_lambda_1e-16_ohm_m2": {"along a": 27.1, "along c": 7.42, "mean": 14.4}, "mean_speed_1e5_m_s": 2.1, "ballistic_conductance_1e15_S_m2": {"(0001)": 0.784, "(10-10)": 0.333, "(11-20)": 0.333, "(10-11)": 0.683}}, "LAK": {"rho_lambda_1e-16_ohm_m2": {"along a": 26.9, "along c": 8.27, "mean": 15.4}, "mean_speed_1e5_m_s": 2.19, "ballistic_conductance_1e15_S_m2": {"(0001)": 0.707, "(10-10)": 0.326, "(11-20)": 0.324, "(10-11)": 0.628}}, "HSE06": {"rho_lambda_1e-16_ohm_m2": {"along a": 27.2, "along c": 13.5, "mean": 20.4}, "mean_speed_1e5_m_s": 3.08, "ballistic_conductance_1e15_S_m2": {"(0001)": 0.455, "(10-10)": 0.293, "(11-20)": 0.286, "(10-11)": 0.43}}, "r²SCAN with spin–orbit coupling": {"rho_lambda_1e-16_ohm_m2": {"along a": 28.5, "along c": 8.0, "mean": 15.4}, "mean_speed_1e5_m_s": 2.16, "ballistic_conductance_1e15_S_m2": {"(0001)": 0.726, "(10-10)": 0.313, "(11-20)": 0.31, "(10-11)": 0.637}}}, "at_0_K": {"Hall_coefficient_1e-10_m3_C": {"r²SCAN": {"equal_mean_free_paths": {"field along a": 2.01, "field along c": 10.2, "mean": 4.74}, "equal_relaxation_times": {"field along a": -0.777, "field along c": 13.4, "mean": 3.94}}}, "largest_change_of_a_component_with_finer_meshes_and_sheets_in_r²SCAN": {"equal_mean_free_paths": {"1e-10_m3_C": 0.045, "percent_of_the_largest_component": 0.4}, "equal_relaxation_times": {"1e-10_m3_C": 0.019, "percent_of_the_largest_component": 0.1}}}, "copper_calculated_likewise": {"Hall_coefficient_at_295_K_1e-10_m3_C": {"with_the_phonons'_scattering": {"r²SCAN": -0.399, "PBEsol": -0.389, "RPBE": -0.477}, "equal_mean_free_paths": {"r²SCAN": -0.357, "PBEsol": -0.358, "LAK": -0.35, "HSE06": -0.375}, "equal_relaxation_times": {"r²SCAN": -0.452, "PBEsol": -0.453, "LAK": -0.444, "HSE06": -0.472}}, "transverse_magnetoresistance_at_100_T_nm_percent": {"r²SCAN": 0.027, "PBEsol": 0.027, "LAK": 0.027, "HSE06": 0.028}}, "structure_in_r²SCAN": {"conventional_cell": {"lengths_A": [6.2235, 6.2235, 3.6632], "angles_deg": [90.0, 90.0, 120.0]}, "primitive_vectors_A": [[6.2235, 0.0, 0.0], [-3.1117, 5.3897, 0.0], [0.0, 0.0, 3.6632]], "fractional_sites": [["Ti", 0.4172, 0.0, 0.0], ["Ti", 0.0, 0.4172, 0.0], ["Ti", 0.5828, 0.5828, 0.0], ["Ru", 0.7489, 0.0, 0.5], ["Ru", 0.0, 0.7489, 0.5], ["Ru", 0.2511, 0.2511, 0.5], ["P", 0.0, 0.0, 0.0], ["P", 0.3333, 0.6667, 0.5], ["P", 0.6667, 0.3333, 0.5]]}, "notes_on_the_results": {"doubts": ["In HSE06 the program warned of a possible lower state, with a gap or unpaired spins, though true metals can get that warning too. None was searched for.", "For a field along at least one axis, the Hall coefficient's sign depends on the scattering.", "In r²SCAN its ρλ differs 3.5-fold between directions, so a polycrystal's Hall coefficient can lie far from this mean."]}, "run_times": ["r²SCAN relaxation of the crystal, with a search for lower electronic states, in our DFT code (9 atoms): 158 s on 32 vCPUs (Intel Xeon).", "r²SCAN Fermi sheets at 295 K, with their orbits in a magnetic field, in our DFT code (9 atoms): 512 s on 16 vCPUs (Intel Xeon).", "r²SCAN Fermi sheets at 0 K, with their orbits in a magnetic field, in our DFT code, 2 runs (9 atoms): 44 to 77 s each on 16 vCPUs (AMD EPYC 9755, Intel Xeon).", "PBEsol Fermi sheets at 295 K, with their orbits in a magnetic field, in our DFT code (9 atoms): 192 s on 16 vCPUs (AMD EPYC).", "LAK Fermi sheets at 295 K, with their orbits in a magnetic field, in our DFT code (9 atoms): 335 s on 16 vCPUs (Intel Xeon).", "HSE06 Fermi sheets at 295 K, with their orbits in a magnetic field, in our DFT code (9 atoms): 244 s on 16 vCPUs (Intel Xeon).", "r²SCAN with spin–orbit coupling Fermi sheets at 295 K, with their orbits in a magnetic field, in our DFT code, in which at least one calculation stopped for want of memory: 271 s on 16 vCPUs (AMD EPYC 9755).", "r²SCAN with spin–orbit coupling Fermi sheets at 295 K, with their orbits in a magnetic field, in our DFT code (9 atoms): 140 s on 16 vCPUs (AMD EPYC 9755).", "r²SCAN with spin–orbit coupling Fermi sheets at 295 K, for the sum over their triangles, in our DFT code, in which at least one calculation stopped for want of memory: 132 s on 16 vCPUs (Intel Xeon).", "r²SCAN with spin–orbit coupling Fermi sheets at 295 K, for the sum over their triangles, in our DFT code (9 atoms): 54 s on 32 vCPUs (AMD EPYC)."]}